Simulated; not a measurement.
{"series": "Core levels after adsorption of thiophene on the metals, nitrides and oxides that meet in selective deposition", "what_changes": "the surface", "about": "These values are gathered from the members' own records, and the series may have further members that aren't given here. A pair of members is compared in the methods that have both. The methods disagree on it if two put it in opposite orders, each by more than any stated margin, and it's otherwise too close to tell if one is within that margin. Signs are counted likewise. A percentage is null where the mean size is within the margin. Agreement between methods doesn't show that they're right.", "quantities": [{"quantity": "S 2p3/2 binding energy from the Fermi level, in eV", "methods_and_checks": ["Plane-wave PAW DFT in VASP 6.6.1, as the difference of total energies with and without a core hole, corrected on a surface for the hole's periodic images. Each functional takes the same structure, which r²SCAN+rVV10 in our DFT code relaxed, mostly from a learned potential's proposal. Each element's binding energies are tied to one measured line, so the functionals' agreement on their size shows little, and it's their changes between members that test them. The runs have a frozen core, and on our test molecules r²SCAN's 2p shifts of Al, Si, P and S were on average 6 to 7% larger than all-electron PySCF's, by up to 0.6 eV, and some metals' were off by as large a share or more. A small shift whose initial- and final-state parts nearly cancel can be off by a larger one. A member with unlike atoms of an element gives the sort that its note names. Unless the quantity names an element, that atom can be of another element from one member to the next, as the one that binds comes first. Outside metals each face has its own zero, its vacuum level, so a change of binding energy between faces includes that of their potentials, and spectra wouldn't show it as it stands. Members can differ in their site and coverage, and their own records have the known errors."], "members": [{"member": "bare Cu(111)", "note": "2p3/2 of S in thiophene, bonded to 2 C, and to Cu of the surface; its sort is unchecked against measurements", "r²SCAN": 164.25, "RPBE": 164.22, "PBEsol": 164.19}, {"member": "bare Co(0001)", "note": "2p3/2 of S in thiophene, bonded to 2 C, and to Co of the surface; its sort is unchecked against measurements", "r²SCAN": 163.45, "RPBE": 163.51, "PBEsol": 163.52}, {"member": "bare Ru(0001)", "note": "2p3/2 of S in thiophene, bonded to 2 C, and to Ru of the surface; its sort is unchecked against measurements", "r²SCAN": 163.39, "RPBE": 163.42, "PBEsol": 163.44}, {"member": "Ru(0001), with a quarter layer of O in hcp hollows (2×2)", "note": "2p3/2 of S in thiophene, bonded to 2 C, and to Ru of the surface; its own record has a doubt; its sort is unchecked against measurements", "r²SCAN": 162.41, "RPBE": 162.47, "PBEsol": 162.51}, {"member": "bare Mo(110)", "note": "2p3/2 of S in thiophene, bonded to 2 C, and to Mo of the surface; its sort is unchecked against measurements", "r²SCAN": 163.18, "RPBE": 163.21, "PBEsol": 163.25}, {"member": "Mo(110), with half a layer of O in threefold hollows (2×1)", "note": "2p3/2 of S in thiophene, bonded to 2 C, and to Mo of the surface; its sort is unchecked against measurements", "r²SCAN": 164.0, "RPBE": 163.99, "PBEsol": 163.96}, {"member": "bare W(110)", "note": "2p3/2 of S in thiophene, bonded to 2 C, and to W of the surface; its sort is unchecked against measurements", "r²SCAN": 163.28, "RPBE": 163.31, "PBEsol": 163.34}, {"member": "bare TiN(100)", "note": "2p3/2 of S in thiophene, bonded to 2 C, and to Ti of the surface; its sort is unchecked against measurements", "r²SCAN": 163.12, "RPBE": 163.09, "PBEsol": 163.11}], "agreement": {"margin": 0.1, "all methods": {"on_each_member's_sign": {"agree": 8, "disagree": 0}, "on_each_pair's_order": {"agree": 24, "disagree": 0, "too_close_to_tell": 4}}, "RPBE against r²SCAN": {"on_each_member's_sign": {"agree": 8, "disagree": 0}, "on_each_pair's_order": {"agree": 25, "disagree": 0, "too_close_to_tell": 3}, "mean_difference": 0.0175, "mean_absolute_difference_as_percent_of_the_mean_size": 0.0, "mean_absolute_difference_in_changes_between_members_as_percent_of_their_mean_size": 6.6}, "PBEsol against r²SCAN": {"on_each_member's_sign": {"agree": 8, "disagree": 0}, "on_each_pair's_order": {"agree": 24, "disagree": 0, "too_close_to_tell": 4}, "mean_difference": 0.03, "mean_absolute_difference_as_percent_of_the_mean_size": 0.0, "mean_absolute_difference_in_changes_between_members_as_percent_of_their_mean_size": 10.5}}}, {"quantity": "shift from free thiophene's S bonded to 2 C, in eV", "methods_and_checks": ["Plane-wave PAW DFT in VASP 6.6.1, as the difference of total energies with and without a core hole, corrected on a surface for the hole's periodic images. Each functional takes the same structure, which r²SCAN+rVV10 in our DFT code relaxed, mostly from a learned potential's proposal. Each element's binding energies are tied to one measured line, so the functionals' agreement on their size shows little, and it's their changes between members that test them. The runs have a frozen core, and on our test molecules r²SCAN's 2p shifts of Al, Si, P and S were on average 6 to 7% larger than all-electron PySCF's, by up to 0.6 eV, and some metals' were off by as large a share or more. A small shift whose initial- and final-state parts nearly cancel can be off by a larger one. A member with unlike atoms of an element gives the sort that its note names. Unless the quantity names an element, that atom can be of another element from one member to the next, as the one that binds comes first. Outside metals each face has its own zero, its vacuum level, so a change of binding energy between faces includes that of their potentials, and spectra wouldn't show it as it stands. Members can differ in their site and coverage, and their own records have the known errors."], "members": [{"member": "bare Cu(111)", "note": "2p3/2 of S in thiophene, bonded to 2 C, and to Cu of the surface; counted from free thiophene's S bonded to 2 C; its sort is unchecked against measurements", "r²SCAN": -0.74, "RPBE": -0.96, "PBEsol": -0.79}, {"member": "bare Co(0001)", "note": "2p3/2 of S in thiophene, bonded to 2 C, and to Co of the surface; counted from free thiophene's S bonded to 2 C; its sort is unchecked against measurements", "r²SCAN": -1.37, "RPBE": -1.49, "PBEsol": -1.27}, {"member": "bare Ru(0001)", "note": "2p3/2 of S in thiophene, bonded to 2 C, and to Ru of the surface; counted from free thiophene's S bonded to 2 C; its sort is unchecked against measurements", "r²SCAN": -1.4, "RPBE": -1.5, "PBEsol": -1.28}, {"member": "Ru(0001), with a quarter layer of O in hcp hollows (2×2)", "note": "2p3/2 of S in thiophene, bonded to 2 C, and to Ru of the surface; counted from free thiophene's S bonded to 2 C; its own record has a doubt; its sort is unchecked against measurements", "r²SCAN": -2.22, "RPBE": -2.29, "PBEsol": -2.08}, {"member": "bare Mo(110)", "note": "2p3/2 of S in thiophene, bonded to 2 C, and to Mo of the surface; counted from free thiophene's S bonded to 2 C; its sort is unchecked against measurements", "r²SCAN": -2.03, "RPBE": -2.13, "PBEsol": -1.9}, {"member": "Mo(110), with half a layer of O in threefold hollows (2×1)", "note": "2p3/2 of S in thiophene, bonded to 2 C, and to Mo of the surface; counted from free thiophene's S bonded to 2 C; its sort is unchecked against measurements", "r²SCAN": -0.75, "RPBE": -0.89, "PBEsol": -0.78}, {"member": "bare W(110)", "note": "2p3/2 of S in thiophene, bonded to 2 C, and to W of the surface; counted from free thiophene's S bonded to 2 C; its sort is unchecked against measurements", "r²SCAN": -1.64, "RPBE": -1.8, "PBEsol": -1.64}, {"member": "bare TiN(100)", "note": "2p3/2 of S in thiophene, bonded to 2 C, and to Ti of the surface; counted from free thiophene's S bonded to 2 C; its sort is unchecked against measurements", "r²SCAN": -4.02, "RPBE": -4.06, "PBEsol": -3.88}, {"member": "hydroxylated monoclinic HfO₂(-111), with 2.3 terminal OH and 2.3 bridging OH per nm²", "note": "2p3/2 of S in thiophene, bonded to 2 C, and to Hf of the surface; counted from free thiophene's S bonded to 2 C; its sort is unchecked against measurements", "r²SCAN": -0.44, "HSE06": -0.41, "PBEsol": -0.52}], "agreement": {"margin": 0.1, "all methods": {"on_each_member's_sign": {"agree": 9, "disagree": 0}, "on_each_pair's_order": {"agree": 34, "disagree": 0, "too_close_to_tell": 2}}, "PBEsol against r²SCAN": {"on_each_member's_sign": {"agree": 9, "disagree": 0}, "on_each_pair's_order": {"agree": 34, "disagree": 0, "too_close_to_tell": 2}, "mean_difference": 0.0522, "mean_absolute_difference_as_percent_of_the_mean_size": 5.4, "mean_absolute_difference_in_changes_between_members_as_percent_of_their_mean_size": 8.8}, "RPBE against r²SCAN": {"on_each_member's_sign": {"agree": 8, "disagree": 0}, "on_each_pair's_order": {"agree": 26, "disagree": 0, "too_close_to_tell": 2}, "mean_difference": -0.119, "mean_absolute_difference_as_percent_of_the_mean_size": 6.7, "mean_absolute_difference_in_changes_between_members_as_percent_of_their_mean_size": 5.7}}}, {"quantity": "C 1s binding energy from the Fermi level, in eV", "methods_and_checks": ["Plane-wave PAW DFT in VASP 6.6.1, as the difference of total energies with and without a core hole, corrected on a surface for the hole's periodic images. Each functional takes the same structure, which r²SCAN+rVV10 in our DFT code relaxed, mostly from a learned potential's proposal. Each element's binding energies are tied to one measured line, so the functionals' agreement on their size shows little, and it's their changes between members that test them. The runs have a frozen core, and on our test molecules r²SCAN's 2p shifts of Al, Si, P and S were on average 6 to 7% larger than all-electron PySCF's, by up to 0.6 eV, and some metals' were off by as large a share or more. A small shift whose initial- and final-state parts nearly cancel can be off by a larger one. A member with unlike atoms of an element gives the sort that its note names. Unless the quantity names an element, that atom can be of another element from one member to the next, as the one that binds comes first. Outside metals each face has its own zero, its vacuum level, so a change of binding energy between faces includes that of their potentials, and spectra wouldn't show it as it stands. Members can differ in their site and coverage, and their own records have the known errors."], "members": [{"member": "bare Cu(111)", "note": "1s of C in thiophene, bonded to H, C and S; its sort is unchecked against measurements", "r²SCAN": 284.78, "RPBE": 284.73, "PBEsol": 284.81}, {"member": "bare Co(0001)", "note": "1s of C in thiophene, bonded to H and 2 C, and to 2 Co of the surface; its sort is unchecked against measurements", "r²SCAN": 284.6, "RPBE": 284.63, "PBEsol": 284.72}, {"member": "bare Ru(0001)", "note": "1s of C in thiophene, bonded to H and 2 C, and to Ru of the surface; its sort is unchecked against measurements", "r²SCAN": 284.4, "RPBE": 284.41, "PBEsol": 284.5}, {"member": "Ru(0001), with a quarter layer of O in hcp hollows (2×2)", "note": "1s of C in thiophene, bonded to H, C and S, and to Ru of the surface; its own record has a doubt; its sort is unchecked against measurements", "r²SCAN": 284.04, "RPBE": 284.09, "PBEsol": 284.2}, {"member": "bare Mo(110)", "note": "1s of C in thiophene, bonded to H, C and S, and to 2 Mo of the surface; its sort is unchecked against measurements", "r²SCAN": 284.84, "RPBE": 284.87, "PBEsol": 285.0}, {"member": "Mo(110), with half a layer of O in threefold hollows (2×1)", "note": "1s of C in thiophene, bonded to H, C and S; its sort is unchecked against measurements", "r²SCAN": 284.49, "RPBE": 284.44, "PBEsol": 284.51}, {"member": "bare W(110)", "note": "1s of C in thiophene, bonded to H and 2 C, and to 2 W of the surface; its sort is unchecked against measurements", "r²SCAN": 284.39, "RPBE": 284.4, "PBEsol": 284.51}, {"member": "bare TiN(100)", "note": "1s of C in thiophene, bonded to H, C and S, and to Ti of the surface; its sort is unchecked against measurements", "r²SCAN": 284.25, "RPBE": 284.2, "PBEsol": 284.29}]}, {"quantity": "shift from free thiophene's C bonded to H, C and S, in eV", "methods_and_checks": ["Plane-wave PAW DFT in VASP 6.6.1, as the difference of total energies with and without a core hole, corrected on a surface for the hole's periodic images. Each functional takes the same structure, which r²SCAN+rVV10 in our DFT code relaxed, mostly from a learned potential's proposal. Each element's binding energies are tied to one measured line, so the functionals' agreement on their size shows little, and it's their changes between members that test them. The runs have a frozen core, and on our test molecules r²SCAN's 2p shifts of Al, Si, P and S were on average 6 to 7% larger than all-electron PySCF's, by up to 0.6 eV, and some metals' were off by as large a share or more. A small shift whose initial- and final-state parts nearly cancel can be off by a larger one. A member with unlike atoms of an element gives the sort that its note names. Unless the quantity names an element, that atom can be of another element from one member to the next, as the one that binds comes first. Outside metals each face has its own zero, its vacuum level, so a change of binding energy between faces includes that of their potentials, and spectra wouldn't show it as it stands. Members can differ in their site and coverage, and their own records have the known errors."], "members": [{"member": "bare Cu(111)", "note": "1s of C in thiophene, bonded to H, C and S; counted from free thiophene's C bonded to H, C and S; its sort is unchecked against measurements", "r²SCAN": -1.08, "RPBE": -1.29, "PBEsol": -1.09}, {"member": "bare Co(0001)", "note": "1s of C in thiophene, bonded to H, C and S, and to Co of the surface; counted from free thiophene's C bonded to H, C and S; its sort is unchecked against measurements", "r²SCAN": -1.24, "RPBE": -1.32, "PBEsol": -1.09}, {"member": "bare Ru(0001)", "note": "1s of C in thiophene, bonded to H, C and S, and to Ru of the surface; counted from free thiophene's C bonded to H, C and S; its sort is unchecked against measurements", "r²SCAN": -1.22, "RPBE": -1.3, "PBEsol": -1.08}, {"member": "Ru(0001), with a quarter layer of O in hcp hollows (2×2)", "note": "1s of C in thiophene, bonded to H, C and S, and to Ru of the surface; counted from free thiophene's C bonded to H, C and S; its own record has a doubt; its sort is unchecked against measurements", "r²SCAN": -1.47, "RPBE": -1.52, "PBEsol": -1.32}, {"member": "bare Mo(110)", "note": "1s of C in thiophene, bonded to H, C and S, and to 2 Mo of the surface; counted from free thiophene's C bonded to H, C and S; its sort is unchecked against measurements", "r²SCAN": -1.25, "RPBE": -1.32, "PBEsol": -1.08}, {"member": "Mo(110), with half a layer of O in threefold hollows (2×1)", "note": "1s of C in thiophene, bonded to H, C and S; counted from free thiophene's C bonded to H, C and S; its sort is unchecked against measurements", "r²SCAN": -1.14, "RPBE": -1.29, "PBEsol": -1.15}, {"member": "bare W(110)", "note": "1s of C in thiophene, bonded to H, C and S, and to W of the surface; counted from free thiophene's C bonded to H, C and S; its sort is unchecked against measurements", "r²SCAN": -1.69, "RPBE": -1.81, "PBEsol": -1.65}, {"member": "bare TiN(100)", "note": "1s of C in thiophene, bonded to H, C and S, and to Ti of the surface; counted from free thiophene's C bonded to H, C and S; its sort is unchecked against measurements", "r²SCAN": -3.76, "RPBE": -3.81, "PBEsol": -3.63}, {"member": "hydroxylated monoclinic HfO₂(-111), with 2.3 terminal OH and 2.3 bridging OH per nm²", "note": "1s of C in thiophene, bonded to H, C and S; counted from free thiophene's C bonded to H, C and S; its sort is unchecked against measurements", "r²SCAN": -0.65, "HSE06": -0.63, "PBEsol": -0.73}], "agreement": {"margin": 0.1, "all methods": {"on_each_member's_sign": {"agree": 9, "disagree": 0}, "on_each_pair's_order": {"agree": 26, "disagree": 0, "too_close_to_tell": 10}}, "PBEsol against r²SCAN": {"on_each_member's_sign": {"agree": 9, "disagree": 0}, "on_each_pair's_order": {"agree": 26, "disagree": 0, "too_close_to_tell": 10}, "mean_difference": 0.0756, "mean_absolute_difference_as_percent_of_the_mean_size": 6.5, "mean_absolute_difference_in_changes_between_members_as_percent_of_their_mean_size": 12.7}, "RPBE against r²SCAN": {"on_each_member's_sign": {"agree": 8, "disagree": 0}, "on_each_pair's_order": {"agree": 18, "disagree": 0, "too_close_to_tell": 10}, "mean_difference": -0.101, "mean_absolute_difference_as_percent_of_the_mean_size": 6.3, "mean_absolute_difference_in_changes_between_members_as_percent_of_their_mean_size": 7.9}}}, {"quantity": "shift from free thiophene's C bonded to H and 2 C, in eV", "methods_and_checks": ["Plane-wave PAW DFT in VASP 6.6.1, as the difference of total energies with and without a core hole, corrected on a surface for the hole's periodic images. Each functional takes the same structure, which r²SCAN+rVV10 in our DFT code relaxed, mostly from a learned potential's proposal. Each element's binding energies are tied to one measured line, so the functionals' agreement on their size shows little, and it's their changes between members that test them. The runs have a frozen core, and on our test molecules r²SCAN's 2p shifts of Al, Si, P and S were on average 6 to 7% larger than all-electron PySCF's, by up to 0.6 eV, and some metals' were off by as large a share or more. A small shift whose initial- and final-state parts nearly cancel can be off by a larger one. A member with unlike atoms of an element gives the sort that its note names. Unless the quantity names an element, that atom can be of another element from one member to the next, as the one that binds comes first. Outside metals each face has its own zero, its vacuum level, so a change of binding energy between faces includes that of their potentials, and spectra wouldn't show it as it stands. Members can differ in their site and coverage, and their own records have the known errors."], "members": [{"member": "bare Cu(111)", "note": "1s of C in thiophene, bonded to H and 2 C; counted from free thiophene's C bonded to H and 2 C; its sort is unchecked against measurements", "r²SCAN": -0.91, "RPBE": -1.13, "PBEsol": -0.95}, {"member": "bare Co(0001)", "note": "1s of C in thiophene, bonded to H and 2 C, and to 2 Co of the surface; counted from free thiophene's C bonded to H and 2 C; its sort is unchecked against measurements", "r²SCAN": -0.83, "RPBE": -0.94, "PBEsol": -0.69}, {"member": "bare Ru(0001)", "note": "1s of C in thiophene, bonded to H and 2 C, and to Ru of the surface; counted from free thiophene's C bonded to H and 2 C; its sort is unchecked against measurements", "r²SCAN": -1.0, "RPBE": -1.07, "PBEsol": -0.84}, {"member": "Ru(0001), with a quarter layer of O in hcp hollows (2×2)", "note": "1s of C in thiophene, bonded to H and 2 C, and to Ru of the surface; the mean of 1 at -1.40 and 1 at -0.80 in r²SCAN; counted from free thiophene's C bonded to H and 2 C; its own record has a doubt; its sort is unchecked against measurements", "r²SCAN": -1.1, "RPBE": -1.17, "PBEsol": -0.96}, {"member": "bare Mo(110)", "note": "1s of C in thiophene, bonded to H and 2 C, and to Mo of the surface; the mean of 1 at -1.78 and 1 at -1.22 in r²SCAN; counted from free thiophene's C bonded to H and 2 C; its sort is unchecked against measurements", "r²SCAN": -1.5, "RPBE": -1.58, "PBEsol": -1.34}, {"member": "Mo(110), with half a layer of O in threefold hollows (2×1)", "note": "1s of C in thiophene, bonded to H and 2 C; counted from free thiophene's C bonded to H and 2 C; its sort is unchecked against measurements", "r²SCAN": -0.86, "RPBE": -1.01, "PBEsol": -0.89}, {"member": "bare W(110)", "note": "1s of C in thiophene, bonded to H and 2 C, and to 2 W of the surface; counted from free thiophene's C bonded to H and 2 C; its sort is unchecked against measurements", "r²SCAN": -1.14, "RPBE": -1.26, "PBEsol": -1.09}, {"member": "bare TiN(100)", "note": "1s of C in thiophene, bonded to H and 2 C, and to Ti of the surface; counted from free thiophene's C bonded to H and 2 C; its sort is unchecked against measurements", "r²SCAN": -3.13, "RPBE": -3.21, "PBEsol": -3.03}, {"member": "hydroxylated monoclinic HfO₂(-111), with 2.3 terminal OH and 2.3 bridging OH per nm²", "note": "1s of C in thiophene, bonded to H and 2 C; counted from free thiophene's C bonded to H and 2 C; its sort is unchecked against measurements", "r²SCAN": -0.5, "HSE06": -0.47, "PBEsol": -0.57}], "agreement": {"margin": 0.1, "all methods": {"on_each_member's_sign": {"agree": 9, "disagree": 0}, "on_each_pair's_order": {"agree": 27, "disagree": 0, "too_close_to_tell": 9}}, "PBEsol against r²SCAN": {"on_each_member's_sign": {"agree": 9, "disagree": 0}, "on_each_pair's_order": {"agree": 27, "disagree": 0, "too_close_to_tell": 9}, "mean_difference": 0.0678, "mean_absolute_difference_as_percent_of_the_mean_size": 8.1, "mean_absolute_difference_in_changes_between_members_as_percent_of_their_mean_size": 14.7}, "RPBE against r²SCAN": {"on_each_member's_sign": {"agree": 8, "disagree": 0}, "on_each_pair's_order": {"agree": 20, "disagree": 0, "too_close_to_tell": 8}, "mean_difference": -0.113, "mean_absolute_difference_as_percent_of_the_mean_size": 8.6, "mean_absolute_difference_in_changes_between_members_as_percent_of_their_mean_size": 8.0}}}, {"quantity": "shift from the substrate's own line, of a surface atom that the species has changed, in eV", "methods_and_checks": ["Plane-wave PAW DFT in VASP 6.6.1, as the difference of total energies with and without a core hole, corrected on a surface for the hole's periodic images. Each functional takes the same structure, which r²SCAN+rVV10 in our DFT code relaxed, mostly from a learned potential's proposal. Each element's binding energies are tied to one measured line, so the functionals' agreement on their size shows little, and it's their changes between members that test them. The runs have a frozen core, and on our test molecules r²SCAN's 2p shifts of Al, Si, P and S were on average 6 to 7% larger than all-electron PySCF's, by up to 0.6 eV, and some metals' were off by as large a share or more. A small shift whose initial- and final-state parts nearly cancel can be off by a larger one. A member with unlike atoms of an element gives the sort that its note names. Unless the quantity names an element, that atom can be of another element from one member to the next, as the one that binds comes first. Outside metals each face has its own zero, its vacuum level, so a change of binding energy between faces includes that of their potentials, and spectra wouldn't show it as it stands. Members can differ in their site and coverage, and their own records have the known errors."], "members": [{"member": "bare Cu(111)", "note": "2p3/2 of surface Cu bonded to 9 Cu, and to S of the species; its sort is unchecked against measurements", "r²SCAN": 0.04, "RPBE": 0.03, "PBEsol": 0.03}, {"member": "bare Co(0001)", "note": "2p3/2 of surface Co bonded to 9 Co, and to 2 C of the species; its own record has a doubt; its sort is unchecked against measurements", "r²SCAN": -0.1, "RPBE": -0.06, "PBEsol": -0.07}, {"member": "bare Ru(0001)", "note": "3d5/2 of surface Ru bonded to 9 Ru, and to 2 C of the species; its sort is unchecked against measurements", "r²SCAN": -0.29, "RPBE": -0.26, "PBEsol": -0.25}, {"member": "Ru(0001), with a quarter layer of O in hcp hollows (2×2)", "note": "3d5/2 of surface Ru bonded to 9 Ru, and to C of the species; its own record has a doubt; its sort is unchecked against measurements", "r²SCAN": -0.42, "RPBE": -0.38, "PBEsol": -0.37}, {"member": "bare Mo(110)", "note": "3d5/2 of surface Mo bonded to 10 Mo, and to 3 C of the species; its sort is unchecked against measurements", "r²SCAN": -0.08, "RPBE": -0.09, "PBEsol": -0.1}, {"member": "Mo(110), with half a layer of O in threefold hollows (2×1)", "note": "3d5/2 of surface Mo bonded to O and 10 Mo, and to S of the species; its sort is unchecked against measurements", "r²SCAN": 0.18, "RPBE": 0.13, "PBEsol": 0.14}, {"member": "bare W(110)", "note": "4f7/2 of surface W bonded to 10 W, and to 2 C of the species; its sort is unchecked against measurements", "r²SCAN": -0.16, "RPBE": -0.17, "PBEsol": -0.17}, {"member": "bare TiN(100)", "note": "2p3/2 of surface Ti bonded to 5 N, and to C of the species; its sort is unchecked against measurements", "r²SCAN": 0.29, "RPBE": 0.2, "PBEsol": 0.17}, {"member": "hydroxylated monoclinic HfO₂(-111), with 2.3 terminal OH and 2.3 bridging OH per nm²", "note": "4f7/2 of surface Hf bonded to 6 O, and to S of the species; its sort is unchecked against measurements", "r²SCAN": 0.2, "HSE06": 0.23, "PBEsol": 0.19}], "agreement": {"margin": 0.1, "all methods": {"on_each_member's_sign": {"agree": 6, "disagree": 0, "too_close_to_tell": 3}, "on_each_pair's_order": {"agree": 27, "disagree": 0, "too_close_to_tell": 9}}, "PBEsol against r²SCAN": {"on_each_member's_sign": {"agree": 6, "disagree": 0, "too_close_to_tell": 3}, "on_each_pair's_order": {"agree": 28, "disagree": 0, "too_close_to_tell": 8}, "mean_difference": -0.01, "mean_absolute_difference_as_percent_of_the_mean_size": 18.7, "mean_absolute_difference_in_changes_between_members_as_percent_of_their_mean_size": 19.9}, "RPBE against r²SCAN": {"on_each_member's_sign": {"agree": 5, "disagree": 0, "too_close_to_tell": 3}, "on_each_pair's_order": {"agree": 21, "disagree": 0, "too_close_to_tell": 7}, "mean_difference": -0.0075, "mean_absolute_difference_as_percent_of_the_mean_size": 17.9, "mean_absolute_difference_in_changes_between_members_as_percent_of_their_mean_size": 18.6}}}]}